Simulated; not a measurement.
{"formula": "Na3Ir(NO2)6", "space_group": "R-3m", "property": "large polarons", "method": {"name": "r²SCAN, by Fröhlich's model and Feynman's solution of it, from the band masses, the Born charges and the vibrations at Γ", "program": "dft", "known_error": "In our tests on six simple semiconductors and halides, the electrons' coupling lay within 20% of the value that follows from measurements in five (listed by Devreese, arXiv:cond-mat/0004497) and was half of it in CuCl (whose measured phonon we took from memory), and holes, edges of d or f bands and compounds of Pb, Bi or Po weren't tested."}, "notes": ["Spin–orbit coupling is left out. Where an edge is made of the levels of Ir, other than s levels, it can change that carrier's mass severalfold, and the other values change with the mass.", "Masses are in electron masses, at the polar phonons' energy from each band edge, and α is the Fröhlich coupling. The model leaves out short-range forces, which can trap a carrier whatever its α.", "Here k is in the reciprocal vectors of the cell that is given.", "The remaining notes are on the crystal's structure and ground state.", "In our tests on compounds of Rh, Ir, Pd, Pt or Au with oxygen or a halogen, the gap in r²SCAN was typically 30 to 50% narrower than HSE06's, which may itself be too wide."], "caution": "Some of these results are doubtful; see the notes after them.", "structure": {"cell": {"a": 7.945, "c": 14.698}, "sites": [["Na", "3a", 0, 0, 0], ["Na", "6c", 0, 0, 0.2327], ["Ir", "3b", 0, 0, 0.5], ["N", "18h", 0.1256, 0.8744, 0.5771], ["O", "18h", 0.1243, 0.8757, 0.6608], ["O", "18h", 0.1283, 0.8717, 0.1292]], "relaxed_in": "r²SCAN", "starting_structure": "a calculated one from the Materials Project"}, "values": {"electron_frohlich_coupling": 9.0, "electron_polaron_binding_meV": null, "electron_polaron_mass_m_e": null, "hole_frohlich_coupling": 6.22, "hole_polaron_binding_meV": null, "hole_polaron_mass_m_e": null, "mean_longitudinal_polar_phonon_meV": 39}, "ground_state": {"method": "r²SCAN", "program": "dft", "energy_above_hull_meV_per_atom": 72, "magnetic_order": "none"}, "notes_on_the_results": {"notes": ["ε∞ is 2.84 and ε₀ is 5.10, and 1/ε∞ − 1/ε₀, as a mean over directions, is 0.157. The longitudinal polar modes that screen most lie between 19 and 183 meV. One mean stands for them only roughly.", "Electrons, at a point near k = (0.2, 0, 1.31): the conductivity mass is 5.9, and α uses ⟨√m⟩² = 8.0. Summed over the polar modes, α is 9.00, and with a mean phonon of 39 meV the length √(ħ/2mω) is 3.5 Å. The polaron is bound by 444 meV, and its mass is 460. With the band's anisotropy, the coupling adds to the polaron's mass, to first order, as α = 10.28 would in a round band. By direction and band, the masses run from about 3.7 to 19 or more, so one mass stands for them only roughly. The polaron's binding and mass count as no value, since so strongly coupled a carrier may well trap itself and hop, which a large polaron's model doesn't describe.", "Holes, at the zone-boundary point k = (0, 0, 1.5): the conductivity mass is 2.7, and α uses ⟨√m⟩² = 3.9, over 2 bands. Summed over the polar modes, α is 6.22, and with a mean phonon of 39 meV the length √(ħ/2mω) is 5.0 Å. The polaron is bound by 273 meV, and its mass is 54. With the band's anisotropy, the coupling adds to the polaron's mass, to first order, as α = 8.50 would in a round band. The bands' mixing, which is left out, would make the polaron heavier. By direction and band, the masses run from about 1.0 to 70 or more, so one mass stands for them only roughly. The polaron's binding and mass count as no value, since so strongly coupled a carrier may well trap itself and hop, which a large polaron's model doesn't describe. Many carriers would lie further from the edge than the band was followed, so the conductivity mass and the polaron's mass are rough. At 0.63 Å⁻¹ from this edge the band is still within 0.03 eV of it, so these carriers' values are rough.", "Each band within 0.12 eV of an edge is calculated out to 0.4 Å⁻¹ from it, and interpolated smoothly between the calculated directions. The conductivity mass is from the carriers' mean squared speed in those bands, by Boltzmann's weights. Their kT is set to two fifths of the phonons' energy, so that a parabolic band's current would be carried at that energy.", "For the coupling and the range of masses, a band is taken as a parabola in each direction, which understates α and the polaron's mass where it flattens further out. Where it doesn't reach the phonons' energy, the parabola is fitted where it comes nearest to that, and is rough. In the coupling, a split-off band counts by its Boltzmann factor at 300 K, or is left out if it's over 0.04 eV away and flat in some direction. A polaron's mass is the conductivity mass times the factor that Feynman's whole solution gives for the ellipsoid that best fits its band.", "The lowest vibration at Γ, at 23 cm⁻¹, is too near zero to tell whether the crystal would distort."]}, "run_times": {"this_property": ["r²SCAN DFPT Γ-point phonons, permittivity and Born charges with their ground state (22 atoms, 50 k-points, further k-points of its own for the field's response): 44 s on 16 vCPUs (AMD EPYC).", "r²SCAN single point with band energies, 2 runs (22 atoms, 50 k-points): 9 s (bands at 56 k-points) and 20 s (bands at 204 k-points) on 16 vCPUs (AMD EPYC).", "r²SCAN single point with band energies, 3 runs (22 atoms, 50 k-points): from 10 s (bands at 1 k-point) to 15 s (bands at 21 k-points) on 4 vCPUs (AMD EPYC), summing to 39 s.", "r²SCAN single point with band energies (22 atoms, 50 k-points, bands at 169 k-points): 40 s on 4 vCPUs (Intel Xeon).", "Together these used 25 vCPU-minutes."]}}